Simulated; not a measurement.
{"formula": "LiAgHgI4", "space_group": "I-4", "property": "effective masses", "method": {"name": "r²SCAN+rVV10 without spin–orbit coupling or phonons, as the bare bands' conductivity masses, averaged over each edge's carriers at 300 K", "program": "The DFT code and BoltzTraP2 26.3.1", "known_error": "In our tests against HSE06 with spin–orbit coupling, r²SCAN's mean masses were 8% off for the electrons of 12 semiconductors and 13% off for the holes of nine, which were mostly too light."}, "notes": ["A carrier's mass is the harmonic mean over directions.", "The distance to the next band is the least at one k-point, among the states within 0.1 eV of the edge.", "Spin–orbit coupling on its heavy atoms can change the masses markedly.", "Spin–orbit coupling splits a degenerate valence top, and can make the holes' density-of-states mass lighter.", "The remaining notes are on the crystal's structure and ground state.", "r²SCAN+rVV10 puts Cu's and Ag's filled d levels too high, so such a compound's gap is typically 1 to 2 eV too narrow, and can close.", "With spin–orbit coupling a gap in r²SCAN+rVV10 is usually too narrow, so it needn't be nearer the real one than the gap without."], "values": {"electron_mass_mₑ": 0.44, "electron_masses_by_direction_mₑ": {"in the ab plane": 0.39, "along c": 0.6}, "electron_density_of_states_mass_mₑ": 0.41, "effective_density_of_conduction_states_at_300_K_per_cm3": 6.7e+18, "conduction_bottom_at": "Γ", "distance_to_the_next_conduction_band_eV": 2.01, "hole_mass_mₑ": 1.2, "hole_masses_by_direction_mₑ": {"in the ab plane": 1.1, "along c": 1.2}, "hole_density_of_states_mass_mₑ": 2.4, "effective_density_of_valence_states_at_300_K_per_cm3": 9.5e+19, "valence_top_at": "Γ", "distance_to_the_next_valence_band_eV": 0.0}, "structure": {"cell": {"a": 6.282, "c": 12.723}, "sites": [["Li", "2a", 0, 0, 0], ["Ag", "2c", 0, 0.5, 0.25], ["Hg", "2b", 0, 0, 0.5], ["I", "8g", 0.2256, 0.263, 0.8685]], "relaxed_in": "r²SCAN+rVV10", "starting_structure": "a calculated one, made by putting other elements into a structure from the Materials Project or the Crystallography Open Database and relaxing it with the learned potential PET-OMat"}, "ground_state": {"method": "r²SCAN+rVV10", "program": "dft", "energy_above_hull_meV_per_atom": 9, "magnetic_order": "none"}, "notes_on_the_results": {"notes": ["Two bands meet at the valence top, to within 5 meV."]}, "run_times": {"this_property": ["r²SCAN+rVV10 single point with band energies (7 atoms, 36 k-points, bands at 34 k-points): 23 s on 4 vCPUs (Intel Xeon).", "r²SCAN+rVV10 single point with band energies, 5 runs (7 atoms, 36 k-points): from 16 s (bands at 125 k-points) to 23 s (bands at 320 k-points) on 16 vCPUs (Intel Xeon), summing to 1.7 min.", "BoltzTraP2, band interpolation and Boltzmann transport (7 atoms, 4 bands, 607 irreducible k-points): 17 s on 4 vCPUs (AMD EPYC).", "Together these used 29 vCPU-minutes."]}}